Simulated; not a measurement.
{"material": "amorphous SiO₂/largely crystalline HfO₂ with an oxide layer of 75% Ti and 25% Li", "family": "dipole layers between amorphous silica and largely crystalline hafnia", "design": {"dopant": "Li", "codopant": "Ti", "share": 75}, "added_cations_1e14_per_cm2": {"Li": 1.81, "Ti": 5.44}, "method": "Learned potentials made this structure. NEP89 quenched the two films, and PET-MAD relaxed them, and then, with every mass set to 25 u, melted the middle of the stack at 5000 K, held it at 3200 K for 4.5 ps, cooled it to 1400 K in 9 ps and then to 100 K, and relaxed it. r²SCAN at 500 eV (PAW, Γ point, dipole correction) then relaxed it for up to 12 steps, towards 0.12 eV/Å. Atoms tagged 0 stayed where the potentials put them, and those tagged 2 moved as one body. The undoped stacks' and crystalline oxides' values were calculated beforehand in the DFT code, with the same PAW files. A threshold shift is the vacuum step of a blank, which is the same stack with a layer of HfO₂, less this stack's.", "check_against_measurements": "This method missed its check: for six elements, differences between mean shifts were 0.32 V off, where 0.25 was allowed and predicting no change gives 0.44. That supports a large change's direction, and not its size. The other quantities are unchecked. No measured shift was compared for Li. Measured with Ti alone, in other stacks: about +0.25 V for 1 nm of its oxide (Maeng et al., Applied Physics Letters 96, 082905, 2010).", "limits": "There is no silicon channel, gate metal or fixed charge, and the layer was put at the interface by hand. The potentials have no explicit long-range electrostatics. PET-MAD's energies favour large dipoles more than r²SCAN's do, so it probably exaggerates differences between layers. The slab's free faces can set its gap. The melt's height is fixed by an assumed volume for each oxide, which the added thickness mostly repeats.", "note": "This is one small glass. Its step scatters from glass to glass by 0.6 to 1.2 V, depending on the layer, so only the mean of many is a prediction. A state's shares are as the DFT code divides it among the atoms, and another division would give other shares.", "zero_of_the_shifts": "The blank only adds HfO₂ to HfO₂, which should shift nothing, yet its vacuum step lies 0.26 ± 0.05 V from that of the stack with no layer, for an unknown cause. So the zero of these shifts is unsure by about that much, and those from the blank were mostly more negative than the measured ones.", "threshold_shift_of_all_cells_V": {"mean": -0.454, "standard_error": 0.077, "cells": 128, "mean_from_the_stack_with_no_layer": -0.189}, "r2SCAN": {"vacuum_step_hafnia_less_silica_eV": -1.188, "slab_gap_eV": 3.069, "highest_filled_state_shares": {"Si": 0.0, "O": 0.95, "Hf": 0.05, "Li": 0.0, "Ti": 0.0}, "lowest_empty_state_shares": {"Si": 0.0, "O": 0.19, "Hf": 0.03, "Li": 0.0, "Ti": 0.78}, "threshold_shift_V": -0.205, "largest_force_left_eV_per_angstrom": 0.615, "dopants": {"Li": {"effective_coordination_number": 4.05, "oxygen_bond_angstrom": 2.031, "share_of_its_oxygens_on_Si": 0.22, "share_of_its_oxygens_on_Hf": 0.67}, "Ti": {"effective_coordination_number": 4.27, "oxygen_bond_angstrom": 1.866, "share_of_its_oxygens_on_Si": 0.27, "share_of_its_oxygens_on_Hf": 0.68}}, "Si_O_Si_bridges": 43, "oxygens_on_one_Si": 10, "O_O_bonds": 0}, "structure_from_the_learned_potentials": {"cell_angstrom": [10.5, 10.5, 28.0], "elements": "Si O O O O O O O O O Si Si O Si O O O O O Si O O Si Si Si O O Si O O O O O Si Si Si Si O O O Si O Si O O Si O Si O O O O O O O Si Si O O Si O Si Si O O Si O O O O O Si Hf Hf O Hf Hf O O O Hf O Hf O O O O O O O O O O O Hf Hf O O O O O O O O O O O Hf O O O Hf O Hf Hf O Hf O O Hf O Hf Hf O O Hf O O Hf O O Hf Hf O Hf O O O Hf O Hf O O Hf Li O Ti Ti O O O Ti O Ti O O O O Li Ti Ti O O O O", "tags": "010010000000111110100001100110100011110101010110101010110010011000011110111212122212222222211122112221121221121212111212122211122111212111121221111111111111111111111", "positions_angstrom": [[1.001, 0.464, 6.033], [0.762, 9.704, 10.002], [0.733, 9.462, 5.406], [10.414, 1.648, 5.691], [1.069, 6.665, 17.916], [9.079, 9.995, 8.37], [3.467, 5.588, 7.245], [7.79, 6.24, 5.045], [2.524, 7.428, 5.42], [0.857, 7.606, 7.358], [3.625, 1.691, 6.496], [9.263, 5.832, 5.627], [0.367, 3.822, 10.476], [4.266, 9.776, 11.515], [6.695, 2.544, 12.349], [8.624, 2.836, 14.215], [7.043, 6.929, 11.973], [1.061, 4.887, 7.594], [3.191, 3.397, 12.195], [0.24, 6.236, 7.988], [2.949, 3.075, 6.983], [9.174, 3.035, 7.724], [0.988, 7.881, 5.755], [9.808, 5.087, 10.444], [3.638, 4.424, 10.966], [4.939, 6.402, 5.097], [7.831, 2.153, 5.667], [0.103, 2.278, 10.853], [2.701, 9.618, 11.831], [4.55, 7.909, 7.177], [4.983, 1.818, 10.05], [6.599, 3.22, 7.724], [0.977, 0.293, 7.639], [2.572, 4.368, 7.857], [8.19, 2.007, 12.887], [10.493, 0.082, 8.884], [1.267, 10.246, 11.457], [7.385, 9.001, 10.228], [10.41, 6.859, 5.035], [5.158, 8.401, 11.738], [3.802, 6.824, 6.212], [7.415, 2.504, 9.962], [9.294, 2.764, 6.101], [8.466, 4.684, 9.571], [5.089, 1.95, 5.829], [6.414, 7.81, 10.793], [2.987, 4.206, 9.458], [7.906, 3.385, 8.702], [9.622, 5.555, 11.972], [3.947, 0.714, 7.73], [4.944, 0.371, 12.484], [9.305, 6.053, 7.252], [10.107, 1.496, 9.541], [6.349, 5.993, 7.207], [3.302, 5.914, 11.556], [6.068, 2.756, 10.819], [7.565, 9.588, 8.701], [6.233, 4.165, 5.27], [1.824, 2.215, 14.334], [6.339, 5.727, 5.6], [6.504, 0.295, 8.475], [4.976, 0.592, 8.979], [2.684, 3.458, 13.772], [2.498, 0.951, 5.585], [7.126, 8.416, 7.682], [6.422, 2.822, 6.137], [9.533, 4.225, 5.375], [0.037, 6.282, 9.585], [5.752, 7.094, 9.502], [5.272, 4.173, 10.873], [4.422, 9.891, 9.902], [5.906, 7.376, 7.912], [1.298, 2.789, 18.803], [8.382, 2.637, 18.832], [9.93, 5.751, 15.481], [8.628, 6.963, 22.536], [5.211, 10.394, 18.568], [1.624, 8.217, 20.952], [3.422, 9.772, 19.321], [1.627, 0.242, 21.147], [3.377, 9.629, 21.436], [5.126, 8.217, 20.954], [10.262, 6.392, 13.665], [10.38, 5.813, 22.96], [3.376, 3.006, 22.907], [8.627, 5.49, 21.15], [10.377, 8.253, 22.909], [5.125, 2.966, 20.951], [6.873, 3.005, 22.906], [6.876, 8.255, 22.912], [3.378, 0.566, 22.96], [3.312, 6.946, 19.108], [1.464, 4.132, 17.301], [1.351, 1.387, 11.392], [3.377, 4.378, 21.436], [10.377, 9.628, 21.438], [4.256, 1.652, 17.673], [3.991, 7.975, 14.062], [10.377, 3.004, 22.905], [6.876, 0.566, 22.965], [1.627, 2.968, 20.951], [6.901, 9.422, 19.278], [10.284, 4.12, 19.267], [3.378, 5.815, 22.963], [3.22, 3.92, 19.286], [8.626, 8.217, 20.954], [5.129, 0.241, 21.146], [10.096, 0.244, 17.214], [10.28, 0.049, 15.219], [5.126, 5.492, 21.147], [4.797, 4.636, 17.411], [6.876, 9.628, 21.44], [10.464, 9.279, 19.134], [1.628, 6.962, 22.534], [5.172, 3.199, 18.799], [4.84, 5.604, 13.873], [5.968, 7.38, 13.641], [8.626, 0.241, 21.151], [10.155, 1.552, 18.941], [5.127, 1.713, 22.534], [8.887, 9.141, 17.04], [8.627, 1.713, 22.536], [5.126, 6.963, 22.536], [6.875, 5.816, 22.96], [1.434, 7.351, 13.334], [3.009, 1.638, 15.906], [1.5, 1.363, 17.234], [10.377, 0.565, 22.961], [1.628, 1.714, 22.534], [6.528, 6.725, 15.485], [8.673, 6.578, 18.086], [1.943, 8.326, 18.801], [6.875, 4.378, 21.436], [3.907, 0.034, 15.129], [10.378, 4.378, 21.435], [2.007, 4.946, 13.928], [6.914, 4.09, 19.331], [9.389, 2.3, 11.893], [8.593, 8.364, 18.805], [1.63, 5.492, 21.144], [10.075, 5.329, 17.41], [3.373, 8.256, 22.906], [8.626, 2.967, 20.952], [2.94, 5.552, 17.828], [5.623, 3.341, 13.928], [2.278, 8.974, 16.866], [3.758, 8.556, 15.966], [2.993, 6.458, 13.299], [9.106, 7.987, 14.052], [5.076, 9.159, 17.054], [8.077, 0.427, 13.216], [7.768, 2.712, 15.775], [6.527, 1.612, 18.823], [9.454, 9.796, 13.852], [3.922, 3.282, 14.889], [6.44, 9.172, 14.399], [8.653, 3.792, 17.166], [3.706, 6.612, 16.24], [8.329, 7.522, 15.932], [5.334, 5.381, 15.707], [5.598, 0.2, 14.225], [6.549, 4.045, 15.519], [8.47, 1.377, 17.012], [6.353, 1.562, 15.1], [0.148, 9.831, 12.525]]}, "structure_after_r2SCAN": {"cell_angstrom": [10.5, 10.5, 28.0], "elements": "Si O O O O O O O O O Si Si O Si O O O O O Si O O Si Si Si O O Si O O O O O Si Si Si Si O O O Si O Si O O Si O Si O O O O O O O Si Si O O Si O Si Si O O Si O O O O O Si Hf Hf O Hf Hf O O O Hf O Hf O O O O O O O O O O O Hf Hf O O O O O O O O O O O Hf O O O Hf O Hf Hf O Hf O O Hf O Hf Hf O O Hf O O Hf O O Hf Hf O Hf O O O Hf O Hf O O Hf Li O Ti Ti O O O Ti O Ti O O O O Li Ti Ti O O O O", "tags": "010010000000111110100001100110100011110101010110101010110010011000011110111212122212222222211122112221121221121212111212122211122111212111121221111111111111111111111", "positions_angstrom": [[1.001, 0.464, 6.033], [0.71, 9.626, 9.94], [0.733, 9.462, 5.406], [10.414, 1.648, 5.691], [0.472, 6.236, 17.678], [9.079, 9.995, 8.37], [3.467, 5.588, 7.245], [7.79, 6.24, 5.045], [2.524, 7.428, 5.42], [0.857, 7.606, 7.358], [3.625, 1.691, 6.496], [9.263, 5.832, 5.627], [0.344, 3.73, 10.538], [4.17, 9.613, 11.495], [6.508, 2.306, 12.284], [8.277, 2.251, 14.222], [6.992, 6.812, 11.922], [1.061, 4.887, 7.594], [2.934, 3.323, 12.084], [0.24, 6.236, 7.988], [2.949, 3.075, 6.983], [9.174, 3.035, 7.724], [0.988, 7.881, 5.755], [9.837, 5.034, 10.435], [3.49, 4.406, 10.968], [4.939, 6.402, 5.097], [7.831, 2.153, 5.667], [0.01, 2.193, 10.918], [2.595, 9.39, 11.71], [4.55, 7.909, 7.177], [4.9, 1.818, 10.0], [6.599, 3.22, 7.724], [0.977, 0.293, 7.639], [2.572, 4.368, 7.857], [8.004, 1.707, 12.719], [10.483, 0.076, 8.873], [1.158, 10.062, 11.44], [7.365, 8.953, 10.212], [10.41, 6.859, 5.035], [5.105, 8.272, 11.676], [3.802, 6.824, 6.212], [7.336, 2.56, 9.969], [9.294, 2.764, 6.101], [8.494, 4.669, 9.559], [5.089, 1.95, 5.829], [6.404, 7.748, 10.768], [2.941, 4.19, 9.44], [7.906, 3.385, 8.702], [9.633, 5.54, 11.939], [3.947, 0.714, 7.73], [4.692, 0.127, 12.639], [9.305, 6.053, 7.252], [10.063, 1.466, 9.559], [6.349, 5.993, 7.207], [3.065, 5.88, 11.551], [5.958, 2.748, 10.793], [7.565, 9.588, 8.701], [6.233, 4.165, 5.27], [1.271, 2.193, 14.068], [6.339, 5.727, 5.6], [6.504, 0.295, 8.475], [4.964, 0.565, 8.975], [2.264, 3.368, 13.593], [2.498, 0.951, 5.585], [7.126, 8.416, 7.682], [6.422, 2.822, 6.137], [9.533, 4.225, 5.375], [0.072, 6.235, 9.589], [5.738, 7.045, 9.478], [5.13, 4.142, 10.948], [4.434, 9.87, 9.915], [5.906, 7.376, 7.912], [0.716, 2.44, 18.529], [7.758, 2.195, 18.595], [9.444, 5.417, 15.282], [7.984, 6.583, 22.237], [4.554, 10.06, 18.23], [0.98, 7.837, 20.653], [2.8, 9.384, 19.007], [0.984, -0.137, 20.847], [2.733, 9.249, 21.136], [4.483, 7.837, 20.655], [10.233, 6.211, 13.688], [9.736, 5.433, 22.66], [2.733, 2.626, 22.608], [7.983, 5.111, 20.851], [9.733, 7.873, 22.609], [4.482, 2.587, 20.651], [6.229, 2.625, 22.607], [6.232, 7.876, 22.612], [2.734, 0.186, 22.661], [2.76, 6.605, 18.69], [0.912, 3.732, 16.977], [1.187, 1.207, 11.474], [2.733, 3.998, 21.136], [9.733, 9.248, 21.139], [3.605, 1.36, 17.393], [3.933, 7.981, 13.931], [9.734, 2.625, 22.606], [6.232, 0.186, 22.666], [0.984, 2.588, 20.651], [6.211, 9.039, 18.93], [9.699, 3.752, 18.989], [2.734, 5.436, 22.664], [2.612, 3.622, 18.972], [7.982, 7.838, 20.655], [4.485, -0.138, 20.847], [9.589, -0.187, 17.044], [9.837, -0.189, 15.056], [4.482, 5.112, 20.848], [4.282, 4.378, 17.123], [6.233, 9.248, 21.141], [9.808, 8.901, 18.886], [0.985, 6.583, 22.235], [4.547, 2.877, 18.504], [4.539, 5.488, 13.696], [5.867, 7.176, 13.576], [7.982, -0.139, 20.852], [9.576, 1.186, 18.718], [4.484, 1.333, 22.235], [8.372, 8.714, 16.768], [7.983, 1.334, 22.236], [4.483, 6.583, 22.237], [6.232, 5.436, 22.661], [1.386, 7.376, 13.833], [2.307, 1.422, 15.642], [0.903, 1.013, 17.015], [9.734, 0.186, 22.662], [0.984, 1.335, 22.234], [6.274, 6.304, 15.358], [8.104, 6.168, 17.871], [1.293, 7.901, 18.54], [6.232, 3.999, 21.136], [2.983, -0.24, 14.87], [9.734, 3.999, 21.136], [1.618, 4.875, 13.716], [6.305, 3.701, 19.04], [9.243, 2.294, 11.899], [7.925, 7.975, 18.504], [0.986, 5.113, 20.845], [9.467, 4.909, 17.185], [2.729, 7.876, 22.606], [7.982, 2.587, 20.653], [2.371, 5.217, 17.417], [5.09, 2.522, 13.811], [1.443, 8.67, 16.654], [2.895, 8.309, 15.638], [2.843, 6.383, 13.334], [8.92, 7.709, 13.933], [4.374, 9.02, 16.529], [7.994, 0.11, 12.741], [7.227, 2.185, 15.623], [5.869, 1.244, 18.53], [9.204, 9.502, 13.629], [3.426, 3.103, 14.744], [6.341, 8.946, 14.303], [8.047, 3.35, 16.94], [3.061, 6.36, 15.802], [8.101, 7.125, 15.665], [5.02, 4.982, 15.457], [4.976, -0.418, 14.404], [6.076, 3.59, 15.154], [7.885, 0.888, 16.859], [5.704, 1.053, 15.088], [0.084, 9.492, 12.474]]}, "run_times": ["melt and quench of 2 cells with the learned potential PET-MAD, 64 runs (165 atoms): 2,270 to 5,485 s each on 4 vCPUs (AMD EPYC, Intel Xeon).", "r²SCAN relaxation, 128 runs (165 atoms): 124 to 843 s each on 16 vCPUs (AMD EPYC, Intel Xeon).", "HSE06 single point, 4 runs (165 atoms): 485 to 1,230 s each on 16 vCPUs (AMD EPYC, Intel Xeon)."]}